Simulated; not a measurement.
{"formula": "CsKTcO4", "space_group": "P2_1/m", "property": "effective masses", "method": {"name": "r²SCAN without spin–orbit coupling or phonons, as the bare bands' conductivity masses, averaged over each edge's carriers at 300 K", "program": "The DFT code and BoltzTraP2 26.3.1"}, "notes": ["A carrier's mass is the harmonic mean over directions.", "The distance to the next band is the least at one k-point, among the states within 0.1 eV of the edge.", "A density-of-states mass is that of one band with both spins which would hold as many carriers.", "The moments are held in their order, which a real crystal may have lost at 300 K. Another order, even of nearly the same energy, can halve or double a heavy mass.", "Values are capped at 50 mₑ. A heavier mass is only rough, and the interpolation's noise can make it far too light.", "Coordinates of k are in the reciprocal axes of the conventional cell.", "The remaining notes are on the crystal's structure and ground state.", "r²SCAN can choose the wrong magnetic order, or give one to a crystal that really has none."], "caution": "Some of these results are doubtful; see the notes after them.", "values": {"electron_mass_mₑ": 5.7, "electron_masses_by_direction_mₑ": {"along b": 3.7, "at 4° from a": 4.6, "at 4° from the normal to the ab plane": 25}, "electron_density_of_states_mass_mₑ": 3.6, "effective_density_of_conduction_states_at_300_K_per_cm3": 1.7e+20, "conduction_bottom_at": "Γ", "distance_to_the_next_conduction_band_of_its_spin_eV": 0.08, "distance_to_the_conduction_bottom_of_the_other_spin_eV": 0.41, "hole_mass_mₑ": 19, "hole_masses_by_direction_mₑ": {"along b": 7.7, "at 18° from the normal to the bc plane": "over 50", "at 18° from c": "over 50"}, "hole_density_of_states_mass_mₑ": 9.6, "effective_density_of_valence_states_at_300_K_per_cm3": 7.5e+20, "valence_top_at": "zone-boundary point k = (0, 0, 0.5)", "distance_to_the_next_valence_band_of_its_spin_eV": 0.0, "distance_to_the_valence_top_of_the_other_spin_eV": "over 3"}, "structure": {"cell": {"a": 6.565, "b": 6.397, "c": 7.874, "beta": 108.42}, "sites": [["Cs", "2e", 0.2007, 0.25, 0.4367], ["K", "2e", 0.2989, 0.25, 0.9573], ["Tc", "2e", 0.7501, 0.25, 0.8227], ["O", "2e", 0.9235, 0.25, 0.0452], ["O", "2e", 0.9207, 0.25, 0.6872], ["O", "4f", 0.4273, 0.5337, 0.221]], "relaxed_in": "r²SCAN", "starting_structure": "a calculated one from the Alexandria database"}, "ground_state": {"method": "r²SCAN", "program": "dft", "energy_above_hull_meV_per_atom": 32, "magnetic_order": "ferromagnetic", "kind_of_order_is_decided_in_this_method": false}, "notes_on_the_results": {"notes": ["Holes, whose edge lies at the zone-boundary point k = (0, 0, 0.5): 7.74 mₑ along b, 64 at 18° from the normal to the bc plane and 75 at 18° from c, with a harmonic mean of 19.0. Their density-of-states mass, that of one band with both spins which would hold as many carriers as all their valleys do, is 9.63 mₑ. At the edge's own wavevector, the next band of its spin lies 0.03 eV lower. Among the states within 0.1 eV of the edge, that vertical distance falls to zero. The other spin's edge lies about 3.35 eV lower.", "The gap of these bands, 0.24 eV, is well under HSE06's, 1.64, but HSE06 can overstate the gaps of such compounds, so either may be the nearer.", "The real crystal may be a metal, without these band edges.", "The remaining notes are on the crystal's structure and ground state.", "The magnetic order is undecided, since the lowest states are too close to rank with confidence.", "Without a U, the gap in r²SCAN of a compound with moments on an open d shell can be several times too narrow."], "on_the_method": {"known_error": "We have no test on magnets or on bands as narrow as its electrons' and holes', whose masses depend strongly on the functional, and whose real carriers often hop as small polarons."}}, "run_times": {"this_property": ["r²SCAN single point with band energies, 5 runs (14 atoms, 120 k-points, spin-polarised): from 10 s (bands at 53 k-points) to 48 s (bands at 320 k-points) on 16 vCPUs, summing to 2.0 min.", "BoltzTraP2, band interpolation and Boltzmann transport (14 atoms, 5 bands, 279 irreducible k-points): 4 s on 4 vCPUs (AMD EPYC).", "Together these used 33 vCPU-minutes."]}}